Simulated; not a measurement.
{"series": "SnSe₂ on one layer, parallel, on a common lattice", "what_changes": "the lower layer", "about": "These values are gathered from the members' own records, and the series may have further members that aren't given here. A pair of members is compared in the methods that have both. The methods disagree on it if two put it in opposite orders, each by more than any stated margin, and it's otherwise too close to tell if one is within that margin. Signs are counted likewise. A percentage is null where the mean size is within the margin. Agreement between methods doesn't show that they're right.", "quantities": [{"quantity": "the size of the change in the potential's step between the two hollow stackings, in mV", "methods_and_checks": ["Plane-wave PAW DFT in VASP, for free-standing layers with static nuclei, each in its method's own structure. Any values in HSE06 or the RPA are instead single points on the r²SCAN+rVV10 structures. Each layer's type of structure is assumed, and it may never have been made in that form. r²SCAN+rVV10's steps are 10% off measured ones in bilayers and 20% in thicker stacks, for BN and dichalcogenides. It puts MoS₂'s above those of WS₂, MoSe₂ and WSe₂, where the one study of all four puts it lowest. Barriers, binding energies and gaps weren't checked against measurements, and the one wall's width that was is 51% too large. "], "members": [{"member": "GaSe", "r²SCAN+rVV10": 53.9, "LDA": 93.2, "HSE06-D3(BJ)": 46.3}, {"member": "HfSe₂", "r²SCAN+rVV10": 42.6, "LDA": 60.9, "HSE06-D3(BJ)": 35.6}, {"member": "ZrSe₂", "r²SCAN+rVV10": 51.7, "LDA": 75.8, "HSE06-D3(BJ)": 43.7}], "agreement": {"margin": 1.0, "all methods": {"on_each_member's_sign": {"agree": 3, "disagree": 0}, "on_each_pair's_order": {"agree": 3, "disagree": 0}}, "LDA against r²SCAN+rVV10": {"on_each_member's_sign": {"agree": 3, "disagree": 0}, "on_each_pair's_order": {"agree": 3, "disagree": 0}, "mean_difference": 27.2, "mean_absolute_difference_as_percent_of_the_mean_size": 55.1, "mean_absolute_difference_in_changes_between_members_as_percent_of_their_mean_size": 185.8}, "HSE06-D3(BJ) against r²SCAN+rVV10": {"on_each_member's_sign": {"agree": 3, "disagree": 0}, "on_each_pair's_order": {"agree": 3, "disagree": 0}, "mean_difference": -7.53, "mean_absolute_difference_as_percent_of_the_mean_size": 15.2, "mean_absolute_difference_in_changes_between_members_as_percent_of_their_mean_size": 8.8}}}, {"quantity": "the barrier to sliding out of the lower hollow, in meV per cell"}, {"quantity": "the binding energy, in meV/Å²"}, {"quantity": "the spacing in the lower hollow, in Å", "methods_and_checks": ["Plane-wave PAW DFT in VASP, for free-standing layers with static nuclei, each in its method's own structure. Any values in HSE06 or the RPA are instead single points on the r²SCAN+rVV10 structures. Each layer's type of structure is assumed, and it may never have been made in that form. r²SCAN+rVV10's steps are 10% off measured ones in bilayers and 20% in thicker stacks, for BN and dichalcogenides. It puts MoS₂'s above those of WS₂, MoSe₂ and WSe₂, where the one study of all four puts it lowest. Barriers, binding energies and gaps weren't checked against measurements, and the one wall's width that was is 51% too large. "], "members": [{"member": "GaSe", "r²SCAN+rVV10": 3.244, "LDA": 3.004}, {"member": "HfSe₂", "r²SCAN+rVV10": 3.134, "LDA": 2.86}, {"member": "SnSe₂", "r²SCAN+rVV10": 3.104, "LDA": 2.708}, {"member": "ZrSe₂", "r²SCAN+rVV10": 3.096, "LDA": 2.804}], "agreement": {"margin": 0.005, "all methods": {"on_each_member's_sign": {"agree": 4, "disagree": 0}, "on_each_pair's_order": {"agree": 5, "disagree": 1}}, "LDA against r²SCAN+rVV10": {"on_each_member's_sign": {"agree": 4, "disagree": 0}, "on_each_pair's_order": {"agree": 5, "disagree": 1}, "mean_difference": -0.301, "mean_absolute_difference_as_percent_of_the_mean_size": 9.6, "mean_absolute_difference_in_changes_between_members_as_percent_of_their_mean_size": 102.5}}}, {"quantity": "the gap in the hollow that is lower in r²SCAN+rVV10, in eV", "methods_and_checks": ["Plane-wave PAW DFT in VASP, for free-standing layers with static nuclei, each in its method's own structure. Any values in HSE06 or the RPA are instead single points on the r²SCAN+rVV10 structures. Each layer's type of structure is assumed, and it may never have been made in that form. r²SCAN+rVV10's steps are 10% off measured ones in bilayers and 20% in thicker stacks, for BN and dichalcogenides. It puts MoS₂'s above those of WS₂, MoSe₂ and WSe₂, where the one study of all four puts it lowest. Barriers, binding energies and gaps weren't checked against measurements, and the one wall's width that was is 51% too large. "], "members": [{"member": "GaSe", "r²SCAN+rVV10": 0.783, "LDA": 0.493, "HSE06": 1.185}, {"member": "HfSe₂", "r²SCAN+rVV10": 0.809, "LDA": 0.296, "HSE06": 1.168}, {"member": "SnSe₂", "r²SCAN+rVV10": 0.986, "LDA": 0.524, "HSE06": 1.35}, {"member": "ZrSe₂", "r²SCAN+rVV10": 0.743, "LDA": 0.231, "HSE06": 1.101}]}]}